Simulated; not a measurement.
{"material": "PbTiO₃/YGa₀.₅Lu₀.₅O₃ on LSAT(001)", "family": "junctions of perovskite oxides", "design": {"substrate": "LSAT", "face": "001", "first": "PbTiO3", "second": "YGa0.5Lu0.5O3"}, "junction": "PbTiO₃/YGa₀.₅Lu₀.₅O₃ on LSAT(001)", "structure": "perovskite", "substrate": "LSAT", "face": "(001)", "method": {"program": "dft", "version": "0.2.0 for most permittivities and relaxations of superlattices", "settings": "PAW at 520 eV. Each layer is relaxed in r²SCAN as a strained bulk crystal. Its band edges are those of a dielectric-dependent hybrid, which is PBE0 with its share of exact exchange set once to the inverse of the layer's electronic permittivity in r²SCAN. r²SCAN adds the shifts from a finer k-mesh and from spin–orbit coupling. The potentials at the atoms of an r²SCAN superlattice line up the two layers, whose middles are held while the interfaces relax, and the barriers are the mean of its two interfaces'."}, "check_against_measurements": {"summary": "The barrier for holes was compared with five measured junctions (Schafranek et al., 2011; Treske et al., 2015; Baniecki et al., 2017; Kim et al., 2019; Hoffmann et al., 2026), which are too few for a verdict. Two of the five are photoemission values that their authors think 0.3 and 0.4 eV too small, and two more junctions were left out since laboratories disagree. Its mean error was 0.58 eV in a value, more than the measured values' mean size of 0.34 eV, and 0.43 eV in a change between two junctions, which beats predicting no change (0.73 eV) only through one of the five. Two barriers calculated as 1.1 eV were measured as 0.16 and 0.30 eV, and one calculated as −0.54 eV as 0.15 eV. HSE06, which hadn't been chosen beforehand, did better on the same five, with 0.37 eV in a value and 0.16 eV in a change. The barrier for electrons did worse than predicting no change, with a mean error of 1.2 eV on six junctions, whose values were derived from valence offsets and gaps, or from tunnelling fits that their authors call underestimates (Kim et al., 2017 and 2019; Cho et al., 2021). Alloys and the gaps are unchecked.", "properties": {"barrier for holes": {"bar": "missed, with too few cases, an error in a change of 0.43 eV, against a bar of 0.35 and 0.73 for predicting no change, and an error in a value of 0.58 eV, against a bar of 0.17", "least_change_taken_as_resolved": "0.75 eV"}}, "failed": {"barrier for electrons": "an error in a change of 0.83 eV, against a bar of 0.13 and 0.27 for predicting no change"}}, "warnings": "An alloy is one small ordered cell, the interfaces are undoped, and the atoms don't vibrate. Whether a layer could be grown, or would relax its strain, separate or take another structure, is untested. Each bulk layer keeps a centre of inversion, so a ferroelectric is calculated unpolarised. The superlattice's free planes can polarise. In five junctions with a titanate, barring their moves in the plane changed the r²SCAN line-up by up to 0.05 eV. Relaxed in the DFT code's r²SCAN, eleven alloys' lattice constants lay from 0.1% below to 0.8% above the interpolated ones, so an alloy's strains can be out by that much. Two B cations in equal amounts are in rock-salt order, whose gap may be far from a random alloy's. The layers share an AO plane at one interface and a BO₂ plane at the other, and the barriers are the mean of the two. Those planes leave no charge even where the cations' valences differ, so any electron gas is left out.", "definitions": "The barrier for electrons is the second layer's conduction edge less the first's, and that for holes is the first's valence edge less the second's. Of the four methods, the last is the result, and the only one that the check against measurements speaks of. The substrate only sets the lattice in the plane. Strain is positive under tension, against a lattice that in an alloy is interpolated linearly between calculated ones.", "barriers_from_the_first_layer_into_the_second_eV": {"r²SCAN": {"electrons": 3.187, "holes": 0.321}, "HSE06": {"electrons": 2.959, "holes": 0.921}, "dielectric-dependent hybrid": {"electrons": 3.314, "holes": 1.371}, "that hybrid with spin–orbit coupling": {"electrons": 3.344, "holes": 1.188}}, "calculated_alignment": "straddling (type I)", "layers": [{"material": "PbTiO₃", "is_an_ordered_model_of_an_alloy": false, "strains_along_the_cell_vectors_in_the_plane_percent": [-1.82, -1.82], "principal_strains_in_the_plane_percent": [-1.82, -1.82], "strain_along_the_growth_percent": 1.82, "mean_bonds_A": {"Ti–O": 1.962}, "mean_B_O_B_angles_degrees": {"in the plane": 168.4, "across the plane": 179.8}, "electronic_permittivity_r2scan": 7.6, "share_of_exact_exchange": 0.132, "orbitals_of_the_edges_r2scan": {"valence": {"O 2p": 0.718, "Pb 6s": 0.278}, "conduction": {"Ti 3d": 0.998}}, "gap_eV": {"r²SCAN": 1.691, "HSE06": 2.498, "dielectric-dependent hybrid": 2.326, "that hybrid with spin–orbit coupling": 2.3}, "structure_before_relaxing_A": {"symbols": ["O", "O", "O", "O", "O", "O", "O", "O", "O", "O", "O", "O", "Ti", "Ti", "Ti", "Ti", "Pb", "Pb", "Pb", "Pb"], "cell": [[5.463, 0.0, 0.0], [0.0, 5.463, 0.0], [0.0, 0.0, 7.955969]], "positions": [[1.229175, 1.502325, -0.198891], [3.960675, 1.229175, 0.198891], [1.502325, 4.233825, -0.198891], [4.233825, 3.960675, 0.198891], [0.273161, 0.0, 1.988992], [2.458339, 2.7315, 1.988992], [1.502325, 1.229175, 4.176876], [4.233825, 1.502325, 3.779093], [1.229175, 3.960675, 4.176876], [3.960675, 4.233825, 3.779093], [-0.273161, 0.0, 5.966977], [3.004661, 2.7315, 5.966977], [0.0, 0.0, 0.0], [2.7315, 2.7315, 0.0], [0.0, 0.0, 3.977985], [2.7315, 2.7315, 3.977985], [2.7315, 0.0, 1.988992], [0.0, 2.7315, 1.988992], [2.7315, 0.0, 5.966977], [0.0, 2.7315, 5.966977]]}, "structure_after_relaxing_A": {"symbols": ["O", "O", "O", "O", "O", "O", "O", "O", "O", "O", "O", "O", "Ti", "Ti", "Ti", "Ti", "Pb", "Pb", "Pb", "Pb"], "cell": [[5.463, 0.0, 0.0], [0.0, 5.463, 0.0], [0.0, -0.000982, 8.012467]], "positions": [[1.226615, 1.503915, 8.010553], [3.958115, 1.226603, 0.001914], [1.504885, 4.235415, 8.010553], [4.236385, 3.958103, 0.001914], [0.003076, -0.000246, 2.003117], [2.728424, 2.731254, 2.003117], [1.504885, 1.226112, 4.008147], [4.236385, 1.504406, 4.00432], [1.226615, 3.957612, 4.008147], [3.958115, 4.235906, 4.00432], [5.459924, -0.000737, 6.00935], [2.734576, 2.730763, 6.00935], [0.0, -0.0, -0.0], [2.7315, 2.7315, -0.0], [0.0, -0.000491, 4.006233], [2.7315, 2.731009, 4.006233], [2.731056, -0.000246, 2.003117], [0.000444, 2.731254, 2.003117], [2.731944, -0.000737, 6.00935], [-0.000444, 2.730763, 6.00935]]}}, {"material": "YGa₀.₅Lu₀.₅O₃", "is_an_ordered_model_of_an_alloy": true, "strains_along_the_cell_vectors_in_the_plane_percent": [-1.82, -1.82], "principal_strains_in_the_plane_percent": [-1.82, -1.82], "strain_along_the_growth_percent": 2.96, "mean_bonds_A": {"Ga–O": 2.003, "Lu–O": 2.177}, "warning": "The spin–orbit shift of a valence edge with Lu 4f in it is r²SCAN's, and is too large. In LaLuO₃ the DFT code gives 0.21 eV in r²SCAN, and 0.04 eV in the hybrid itself.", "mean_B_O_B_angles_degrees": {"in the plane": 140.4, "across the plane": 138.8}, "electronic_permittivity_r2scan": 4.17, "share_of_exact_exchange": 0.24, "orbitals_of_the_edges_r2scan": {"valence": {"O 2p": 0.724, "Ga 3d": 0.011, "Lu 4f": 0.244, "Y 4d": 0.009}, "conduction": {"O 2s": 0.26, "O 2p": 0.063, "Ga 4s": 0.079, "Lu 5s": 0.006, "Lu 6s": 0.122, "Lu 5d": 0.034, "Y 4s": 0.013, "Y 5s": 0.293, "Y 4d": 0.13}}, "gap_eV": {"r²SCAN": 5.199, "HSE06": 6.379, "dielectric-dependent hybrid": 7.011, "that hybrid with spin–orbit coupling": 6.832}, "structure_before_relaxing_A": {"symbols": ["O", "O", "O", "O", "O", "O", "O", "O", "O", "O", "O", "O", "Ga", "Lu", "Lu", "Ga", "Y", "Y", "Y", "Y"], "cell": [[5.463, 0.0, 0.0], [0.0, 5.463, 0.0], [0.0, 0.0, 7.955969]], "positions": [[1.229175, 1.502325, -0.198891], [3.960675, 1.229175, 0.198891], [1.502325, 4.233825, -0.198891], [4.233825, 3.960675, 0.198891], [0.273161, 0.0, 1.988992], [2.458339, 2.7315, 1.988992], [1.229175, 1.502325, 4.176876], [3.960675, 1.229175, 3.779093], [1.502325, 4.233825, 4.176876], [4.233825, 3.960675, 3.779093], [-0.273161, 0.0, 5.966977], [3.004661, 2.7315, 5.966977], [0.0, 0.0, 0.0], [2.7315, 2.7315, 0.0], [0.0, 0.0, 3.977985], [2.7315, 2.7315, 3.977985], [2.7315, 0.0, 1.988992], [0.0, 2.7315, 1.988992], [2.7315, 0.0, 5.966977], [0.0, 2.7315, 5.966977]]}, "structure_after_relaxing_A": {"symbols": ["O", "O", "O", "O", "O", "O", "O", "O", "O", "O", "O", "O", "Ga", "Lu", "Lu", "Ga", "Y", "Y", "Y", "Y"], "cell": [[5.463, 0.0, 0.0], [0.0, 5.463, 0.0], [0.306372, 0.0, 8.102092]], "positions": [[1.277535, 1.598143, 7.569135], [3.929104, 1.036805, 0.595678], [1.840268, 4.426195, 7.506415], [4.491837, 3.864857, 0.532958], [0.782541, 0.279623, 1.949715], [2.102145, 3.011123, 2.101331], [1.35079, 1.694695, 4.646724], [3.855849, 1.133357, 3.518089], [1.913523, 4.329643, 4.584004], [4.418582, 3.768305, 3.455369], [4.986831, -0.279623, 6.152377], [3.667226, 2.451877, 6.000761], [0.0, -0.0, 0.0], [2.7315, 2.7315, -0.0], [0.153186, -0.0, 4.051046], [2.884686, 2.7315, 4.051046], [2.93114, -0.311715, 2.085557], [-0.046454, 2.419785, 1.965489], [2.838232, 0.311715, 6.016535], [0.352826, 3.043215, 6.136603]]}}], "superlattice": {"thicknesses_A": {"PbTiO₃": 22.0, "YGa₀.₅Lu₀.₅O₃": 26.3}, "atoms_held": [1, 3, 6, 8, 11, 14, 17, 20, 23, 26, 29, 31, 34, 36, 39, 42, 45, 48, 51, 53, 56, 59, 63, 66, 70, 73, 76, 79, 82, 85, 89, 92, 95, 98, 102, 105, 108, 111, 115, 118], "structure_before_relaxing_A": {"symbols": ["O", "O", "O", "O", "O", "O", "O", "O", "O", "O", "O", "O", "O", "O", "O", "O", "O", "O", "O", "O", "O", "O", "O", "O", "O", "O", "O", "O", "O", "O", "O", "O", "O", "Ti", "Ti", "Ti", "Ti", "Ti", "Ti", "Ti", "Ti", "Ti", "Ti", "Ti", "Pb", "Pb", "Pb", "Pb", "Pb", "Pb", "Pb", "Pb", "Pb", "Pb", "Pb", "O", "O", "O", "O", "O", "O", "O", "O", "O", "O", "O", "O", "O", "O", "O", "O", "O", "O", "O", "O", "O", "O", "O", "O", "O", "O", "O", "O", "O", "O", "O", "O", "O", "O", "O", "O", "O", "O", "O", "Ga", "Ga", "Ga", "Lu", "Lu", "Lu", "Lu", "Lu", "Lu", "Lu", "Ga", "Ga", "Ga", "Y", "Y", "Y", "Y", "Y", "Y", "Y", "Y", "Y", "Y", "Y", "Y", "Y"], "cell": [[5.463, 0.0, 0.0], [0.0, 5.463, 0.0], [0.995709, -0.0027, 48.366083]], "positions": [[2.222324, 1.502197, 48.364169], [1.226615, 1.503915, 8.010553], [1.226615, 1.502933, 16.02302], [3.958115, 1.225621, 8.014381], [3.958115, 1.224639, 16.026848], [2.500594, 4.233697, 48.364169], [1.504885, 4.235415, 8.010553], [1.504885, 4.234433, 16.02302], [4.236385, 3.957121, 8.014381], [4.236385, 3.956139, 16.026848], [5.466076, 5.462754, 2.003117], [5.466076, 5.461772, 10.015584], [5.466076, 5.46079, 18.028051], [2.728424, 2.731254, 2.003117], [2.728424, 2.730272, 10.015584], [2.728424, 2.72929, 18.028051], [1.504885, 1.226112, 4.008147], [1.504885, 1.22513, 12.020614], [1.504885, 1.224148, 20.033081], [4.236385, 1.504406, 4.00432], [4.236385, 1.503424, 12.016787], [4.236385, 1.502442, 20.029254], [1.226615, 3.957612, 4.008147], [1.226615, 3.95663, 12.020614], [1.226615, 3.955648, 20.033081], [3.958115, 4.235906, 4.00432], [3.958115, 4.234924, 12.016787], [3.958115, 4.233942, 20.029254], [5.459924, 5.462263, 6.00935], [5.459924, 5.461281, 14.021817], [2.734576, 2.730763, 6.00935], [2.734576, 2.729781, 14.021817], [2.734576, 2.728799, 22.034284], [0.0, 0.0, 0.0], [5.463, 5.462018, 8.012467], [5.463, 5.461036, 16.024934], [2.7315, 2.730518, 8.012467], [2.7315, 2.729536, 16.024934], [5.463, 5.462509, 4.006233], [5.463, 5.461527, 12.0187], [5.463, 5.460545, 20.031167], [2.7315, 2.731009, 4.006233], [2.7315, 2.730027, 12.0187], [2.7315, 2.729045, 20.031167], [2.731056, 5.462754, 2.003117], [2.731056, 5.461772, 10.015584], [2.731056, 5.46079, 18.028051], [5.463444, 2.731254, 2.003117], [5.463444, 2.730272, 10.015584], [5.463444, 2.72929, 18.028051], [2.731944, 5.462263, 6.00935], [2.731944, 5.461281, 14.021817], [5.462556, 2.730763, 6.00935], [5.462556, 2.729781, 14.021817], [5.462556, 2.728799, 22.034284], [1.047756, 1.595442, 23.52685], [1.354128, 1.595442, 31.628942], [1.6605, 1.595442, 39.731034], [4.005697, 1.034104, 24.655485], [4.312069, 1.034104, 32.757577], [4.618441, 1.034104, 40.859669], [3.929104, 1.036805, 0.595678], [1.610489, 4.423494, 23.46413], [1.916861, 4.423494, 31.566222], [2.223233, 4.423494, 39.668314], [4.56843, 3.862156, 24.592765], [4.874802, 3.862156, 32.694857], [5.181174, 3.862156, 40.796949], [4.491837, 3.864857, 0.532958], [0.859134, 0.276923, 26.009522], [1.165506, 0.276923, 34.111614], [1.471878, 0.276923, 42.213706], [2.178738, 3.008422, 26.161138], [2.48511, 3.008422, 34.26323], [2.791482, 3.008422, 42.365322], [1.427383, 1.691994, 28.706531], [1.733755, 1.691994, 36.808623], [2.040127, 1.691994, 44.910715], [3.932442, 1.130656, 27.577896], [4.238814, 1.130656, 35.679988], [4.545186, 1.130656, 43.78208], [1.990116, 4.326942, 28.643811], [2.296488, 4.326942, 36.745903], [2.60286, 4.326942, 44.847995], [4.495175, 3.765605, 27.515176], [4.801547, 3.765604, 35.617268], [5.107919, 3.765604, 43.71936], [4.757052, 5.180677, 22.110092], [5.063424, 5.180677, 30.212184], [5.369796, 5.180677, 38.314276], [5.676168, 5.180677, 46.416368], [3.743819, 2.449176, 30.060568], [4.050191, 2.449176, 38.16266], [4.356563, 2.449176, 46.264752], [5.539593, 5.4603, 24.059807], [5.845965, 5.4603, 32.161899], [6.152337, 5.4603, 40.263991], [2.808093, 2.7288, 24.059807], [3.114465, 2.7288, 32.161899], [3.420837, 2.7288, 40.263991], [2.7315, 2.7315, -0.0], [5.692779, 5.4603, 28.110853], [5.999151, 5.4603, 36.212945], [6.305523, 5.4603, 44.315037], [2.961279, 2.7288, 28.110853], [3.267651, 2.7288, 36.212945], [3.574023, 2.7288, 44.315037], [3.007733, 5.148585, 26.145364], [3.314105, 5.148584, 34.247456], [3.620477, 5.148585, 42.349548], [5.493139, 2.417084, 26.025296], [5.799511, 2.417084, 34.127388], [6.105883, 2.417084, 42.22948], [2.608453, 0.309014, 21.97425], [2.914825, 0.309014, 30.076342], [3.221197, 0.309014, 38.178434], [3.527569, 0.309014, 46.280526], [5.892419, 3.040514, 30.19641], [6.198791, 3.040514, 38.298502], [1.042163, 3.040514, 46.400594]]}, "structure_after_relaxing_A": {"symbols": ["O", "O", "O", "O", "O", "O", "O", "O", "O", "O", "O", "O", "O", "O", "O", "O", "O", "O", "O", "O", "O", "O", "O", "O", "O", "O", "O", "O", "O", "O", "O", "O", "O", "Ti", "Ti", "Ti", "Ti", "Ti", "Ti", "Ti", "Ti", "Ti", "Ti", "Ti", "Pb", "Pb", "Pb", "Pb", "Pb", "Pb", "Pb", "Pb", "Pb", "Pb", "Pb", "O", "O", "O", "O", "O", "O", "O", "O", "O", "O", "O", "O", "O", "O", "O", "O", "O", "O", "O", "O", "O", "O", "O", "O", "O", "O", "O", "O", "O", "O", "O", "O", "O", "O", "O", "O", "O", "O", "O", "Ga", "Ga", "Ga", "Lu", "Lu", "Lu", "Lu", "Lu", "Lu", "Lu", "Ga", "Ga", "Ga", "Y", "Y", "Y", "Y", "Y", "Y", "Y", "Y", "Y", "Y", "Y", "Y", "Y"], "cell": [[5.463, 0.0, 0.0], [0.0, 5.463, 0.0], [0.995709, -0.0027, 48.366083]], "positions": [[1.957102, 1.53205, 47.768797], [1.226615, 1.503915, 8.010553], [1.328477, 1.3625, 15.970701], [3.958115, 1.225621, 8.014381], [4.023939, 1.272599, 16.07637], [2.465653, 4.42352, 47.674634], [1.504885, 4.235415, 8.010553], [1.385248, 4.089597, 15.958224], [4.236385, 3.957121, 8.014381], [4.148101, 3.992484, 16.069196], [5.603393, 5.451887, 1.950586], [5.466076, 5.461772, 10.015584], [5.590088, 5.385896, 18.012292], [2.600553, 2.594908, 2.101888], [2.728424, 2.730272, 10.015584], [2.552415, 2.690043, 18.041049], [1.400812, 1.268937, 4.12034], [1.504885, 1.22513, 12.020614], [1.203566, 1.445756, 20.287218], [4.087301, 1.302883, 3.989341], [4.236385, 1.503424, 12.016787], [3.847818, 1.126354, 19.837615], [1.315073, 4.017985, 4.080868], [1.226615, 3.95663, 12.020614], [1.579752, 4.292367, 20.360215], [4.102395, 4.040538, 3.95068], [3.958115, 4.234924, 12.016787], [4.275681, 3.884355, 19.852096], [5.409655, 5.401691, 6.02492], [5.459924, 5.461281, 14.021817], [2.777763, 2.691367, 6.038484], [2.734576, 2.729781, 14.021817], [3.069773, 2.520441, 21.896413], [-0.157523, 0.024864, -0.141218], [5.463, 5.462018, 8.012467], [5.449896, 5.502955, 16.057842], [2.7315, 2.730518, 8.012467], [2.699673, 2.771527, 16.011859], [5.463755, 5.523223, 4.005597], [5.463, 5.461527, 12.0187], [5.341579, 5.550103, 20.131882], [2.695877, 2.791217, 4.040093], [2.7315, 2.730027, 12.0187], [2.772249, 2.837305, 20.028924], [2.692508, 5.605939, 2.105618], [2.731056, 5.461772, 10.015584], [2.664228, 5.565355, 17.968238], [5.397946, 2.848194, 2.106387], [5.463444, 2.730272, 10.015584], [5.443606, 2.836807, 17.961479], [2.737963, 5.542242, 6.043584], [2.731944, 5.461281, 14.021817], [5.434839, 2.816848, 6.042929], [5.462556, 2.729781, 14.021817], [5.592595, 2.90979, 22.085683], [1.225835, 1.50597, 23.632808], [1.354128, 1.595442, 31.628942], [1.666169, 1.597525, 39.711166], [4.15737, 1.092265, 24.677962], [4.312069, 1.034104, 32.757577], [4.622041, 1.03727, 40.830523], [3.678072, 0.877954, 0.038404], [1.762396, 4.475854, 23.53758], [1.916861, 4.423494, 31.566222], [2.222996, 4.419689, 39.649959], [4.634521, 3.930206, 24.64816], [4.874802, 3.862156, 32.694857], [5.183286, 3.865351, 40.773666], [4.586423, 3.723142, 0.088553], [0.93491, 0.280997, 26.08239], [1.165506, 0.276923, 34.111614], [1.492148, 0.285324, 42.149785], [2.242494, 3.028255, 26.17226], [2.48511, 3.008422, 34.26323], [2.796499, 3.016776, 42.338987], [1.456497, 1.710974, 28.712307], [1.733755, 1.691994, 36.808623], [2.042832, 1.700032, 44.852551], [3.977588, 1.150545, 27.586812], [4.238814, 1.130656, 35.679988], [4.570716, 1.149412, 43.734463], [2.017358, 4.332022, 28.672143], [2.296488, 4.326942, 36.745903], [2.630612, 4.360794, 44.777999], [4.534291, 3.784927, 27.542196], [4.801547, 3.765604, 35.617268], [5.132115, 3.773103, 43.680768], [4.902778, 5.454016, 21.959765], [5.07558, 5.188084, 30.230882], [5.369796, 5.180677, 38.314276], [5.73151, 5.225905, 46.305656], [3.761694, 2.453975, 30.068002], [4.050191, 2.449176, 38.16266], [4.301345, 2.514385, 46.17192], [5.711042, 5.454985, 24.215049], [5.845965, 5.4603, 32.161899], [6.156504, 5.463673, 40.239717], [2.880959, 2.735001, 24.090069], [3.114465, 2.7288, 32.161899], [3.422021, 2.731136, 40.249656], [2.696245, 2.823068, -0.079439], [5.728611, 5.475071, 28.149192], [5.999151, 5.4603, 36.212945], [6.342273, 5.464821, 44.223501], [2.998756, 2.744895, 28.128876], [3.267651, 2.7288, 36.212945], [3.57495, 2.747255, 44.270057], [3.08869, 5.174941, 26.132654], [3.314105, 5.148584, 34.247456], [3.638598, 5.153112, 42.325319], [5.556793, 2.44274, 26.070878], [5.799511, 2.417084, 34.127388], [6.11069, 2.422413, 42.194509], [2.617672, 0.275147, 21.905082], [2.933348, 0.313299, 30.096167], [3.221197, 0.309014, 38.178434], [3.541927, 0.354746, 46.251335], [5.907072, 3.047324, 30.203851], [6.198791, 3.040514, 38.298502], [1.000088, 3.035515, 46.320094]]}}, "run_times": ["r²SCAN relaxation of a strained layer in the DFT code, 4 runs (20 atoms): 28 to 89 s each on 16 vCPUs (AMD EPYC, Intel Xeon).", "r²SCAN bands and permittivity of a strained layer in the DFT code, 2 runs (20 atoms): 79 to 122 s each on 16 vCPUs (AMD EPYC, Intel Xeon).", "r²SCAN, HSE06, dielectric-dependent hybrid and spin–orbit levels of a strained layer in the DFT code, 2 runs (20 atoms): 123 to 242 s each on 16 vCPUs (AMD EPYC, Intel Xeon).", "r²SCAN relaxation of the superlattice (120 atoms): 475 s on 16 vCPUs (Intel Xeon)."]}